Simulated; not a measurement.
{"formula": "MgAlB14", "space_group": "Imma", "property": "plasma frequency and Fermi velocity", "method": {"name": "r²SCAN", "program": "The DFT code and BoltzTraP2 26.3.1", "known_error": "In our tests on 28 metals, its plasma frequencies missed the measured ones by 13% in the median and were mostly too high, most of all in the magnets Fe and FeSn, at 1.7 and 2.6 times the measured."}, "notes": ["BoltzTraP2 interpolated the bands from 1106 irreducible k-points. The sums over the Fermi surface are at 300 K, without spin–orbit coupling. The plasma frequency is Drude's, unscreened. All electrons are taken to have one mean free path λ, which isn't calculated. Correlations that make electrons heavier are left out."], "structure": {"cell": {"a": 5.9, "b": 10.323, "c": 8.099}, "sites": [["Mg", "4e", 0, 0.25, 0.6519], ["Al", "4c", 0.25, 0.25, 0.25], ["B", "8h", 0, 0.0877, 0.1711], ["B", "8h", 0, 0.1491, 0.3827], ["B", "8h", 0, 0.1669, 0.9679], ["B", "16j", 0.1604, 0.0631, 0.8364], ["B", "16j", 0.2461, 0.0808, 0.0465]], "relaxed_in": "r²SCAN", "starting_structure": "a calculated one from the Alexandria database"}, "values": {"plasma_frequency_eV": 2.61, "rms_fermi_velocity_1e5_m_per_s": 5.27, "resistivity_times_mean_free_path_1e-16_ohm_m2": 40.7, "lowest_plasma_frequency_eV": 2.01, "highest_plasma_frequency_eV": 3.32, "resistivity_times_mean_free_path_along_best_axis_1e-16_ohm_m2": 25.7, "resistivity_times_mean_free_path_along_worst_axis_1e-16_ohm_m2": 62.9}, "ground_state": {"method": "r²SCAN", "program": "dft", "energy_above_hull_meV_per_atom": 28, "magnetic_order": "none"}, "notes_on_the_results": {"notes": ["The plasma frequency is 3.32 eV along b, 2.33 along c and 2.01 along a, with a root mean square of 2.61. On their own k-mesh, these sums have 0.072 states per eV and atom at the Fermi level.", "The resistivity times λ is 25.7 × 10⁻¹⁶ Ω m² along b, 53.0 along c and 62.9 along a, with a harmonic mean of 40.7.", "The remaining notes are on the crystal's structure and ground state.", "The ground state's Fermi level lies about 1.4 eV above a gap of about 1.0 eV, with 2 electrons between them for every 32 atoms."]}, "run_times": {"this_property": ["r²SCAN single point with band energies, 7 runs (32 atoms, 192 k-points): from 10 s (bands at 71 k-points) to 44 s (bands at 1,106 k-points) on 16 vCPUs (AMD EPYC), summing to 2.9 min.", "BoltzTraP2, band interpolation and Boltzmann transport, 4 runs (32 atoms, 3 bands): from 3 s (71 irreducible k-points) to 8 s (1,106 irreducible k-points) on 4 vCPUs (AMD EPYC), summing to 18 s.", "Together these used 48 vCPU-minutes."]}}